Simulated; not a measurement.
{"formula": "CaPuO4", "space_group": "R-3m", "property": "effective masses", "method": {"name": "r²SCAN without spin–orbit coupling or phonons, as the bare bands' conductivity masses, averaged over each edge's carriers at 300 K", "program": "The DFT code and BoltzTraP2 26.3.1", "known_error": "We have no test on magnets or on bands as narrow as its electrons', whose masses depend strongly on the functional, and whose real carriers often hop as small polarons."}, "notes": ["A carrier's mass is the harmonic mean over directions.", "The distance to the next band is the least at one k-point, among the states within 0.1 eV of the edge.", "The masses are averaged over magnetic domains.", "A density-of-states mass is that of one band with both spins which would hold as many carriers.", "The moments are held in their order, which a real crystal may have lost at 300 K. Another order, even of nearly the same energy, can halve or double a heavy mass.", "In reality an actinide's 5f bands are much changed by spin–orbit coupling and by correlation, which are left out, so the figures for any edge that is made of them are only a rough guide.", "Coordinates of k are in the reciprocal axes of the conventional cell.", "The remaining notes are on the crystal's structure and ground state.", "A partly filled 5f shell has several states in r²SCAN, and a calculation can end in one that is up to 0.1 eV per atom above the lowest, with another gap and another ranking of the magnetic orders.", "r²SCAN puts the filled 5f levels of plutonium too high and the empty ones too low, so the real gap may be much wider than r²SCAN's, as it was by 1.5 to 2 eV in our tests of three dioxides.", "r²SCAN can choose the wrong magnetic order, or give one to a crystal that really has none."], "caution": "Some of these results are doubtful; see the notes after them.", "structure": {"cell": {"a": 3.893, "c": 17.251}, "sites": [["Ca", "3a", 0, 0, 0], ["Pu", "3b", 0, 0, 0.5], ["O", "6c", 0, 0, 0.1386], ["O", "6c", 0, 0, 0.3877]], "relaxed_in": "r²SCAN", "starting_structure": "a calculated one, made by putting other elements into a structure from the Materials Project or the Crystallography Open Database and relaxing it with the learned potential PET-OMat"}, "values": {"electron_mass_mₑ": 7.8, "electron_masses_by_direction_mₑ": {"in the ab plane": 15, "along c": 4.0}, "electron_density_of_states_mass_mₑ": 4.9, "effective_density_of_conduction_states_at_300_K_per_cm3": 2.7e+20, "conduction_bottom_at": "zone-boundary point k = (0, 0, 1.5)", "distance_to_the_next_conduction_band_of_its_spin_eV": 0.23, "distance_to_the_conduction_bottom_of_the_other_spin_eV": 0.71, "hole_mass_mₑ": 1.8, "hole_masses_by_direction_mₑ": {"in the ab plane": 1.6, "along c": 2.9}, "hole_density_of_states_mass_mₑ": 1.2, "effective_density_of_valence_states_at_300_K_per_cm3": 3.4e+19, "valence_top_at": "Γ", "distance_to_the_next_valence_band_of_its_spin_eV": 0.91, "distance_to_the_valence_top_of_the_other_spin_eV": 1.08}, "ground_state": {"method": "r²SCAN", "program": "dft", "energy_above_hull_meV_per_atom": 0, "magnetic_order": "ferromagnetic", "kind_of_order_is_decided_in_this_method": false}, "notes_on_the_results": {"notes": ["HSE06 puts the conduction bottom at zone-boundary point k = (0.5, 0, 0.5), so the electrons' masses may differ from these.", "The gap of these bands, 0.33 eV, is well under HSE06's, 1.49, so their edges may be other states than the real ones, or have other shapes.", "The remaining notes are on the crystal's structure and ground state.", "The ground state's moments on plutonium are the spins alone, without the orbital moments that spin–orbit coupling brings. The real moments on plutonium, and their order, may be quite different, or they may vanish.", "The magnetic order is undecided, since an order that lay near or below parallel spins in rougher runs has no final run on this structure.", "The gap depends on the magnetic order: on the k-points of the final runs in r²SCAN, an order with opposed spins at +14.5 meV per Pu has a gap about 0.5 eV wider than the given order's.", "A distortion to a lower symmetry strains the crystal by up to 2.6% and shifts atoms by up to 0.03 Å, which is averaged out in the structure that is given."]}, "run_times": {"this_property": ["r²SCAN single point with band energies, 5 runs (6 atoms, 500 k-points, spin-polarised): from 13 s (bands at 193 k-points) to 19 s (bands at 320 k-points) on 16 vCPUs (AMD EPYC), summing to 83 s.", "BoltzTraP2, band interpolation and Boltzmann transport (6 atoms, 3 bands, 627 irreducible k-points): 13 s on 4 vCPUs (Intel Xeon).", "Together these used 23 vCPU-minutes."]}}